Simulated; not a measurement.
{"formula": "NH4Fe(SO4)2", "space_group": "R3", "property": "Bader charges", "method": {"name": "r²SCAN+U+rVV10 (U = 2.5 eV on Fe), with Bader's analysis of the density", "program": "our DFT code", "known_error": "In our tests on over 100 crystals, our DFT code's and VASP's mean charges of an element differed by 0.01 e in the median, and by about 0.3 e at most, in perchlorates, where our DFT code's match a calculation with all the electrons."}, "notes": ["A Bader charge is not an oxidation state: in a salt it's usually smaller, and in an alloy it also counts how the atoms share the space.", "Our own script averages the atoms' charges, and gives any maximum of the density on a bond between two like atoms of a non-metal or metalloid to those atoms.", "The remaining notes are on the crystal's structure and ground state.", "In our tests on oxides, the gap in r²SCAN with a U missed measured ones by 0.5 eV on average, and was about as often too wide as too narrow.", "r²SCAN+U+rVV10 can choose the wrong magnetic order, or give one to a crystal that really has none."], "structure": {"cell": {"a": 4.807, "c": 23.637}, "sites": [["N", "3a", 0, 0, 0], ["H", "3a", 0, 0, 0.0432], ["H", "9b", 0.0992, 0.5496, 0.6529], ["Fe", "3a", 0, 0, 0.4927], ["S", "3a", 0, 0, 0.2303], ["S", "3a", 0, 0, 0.7545], ["O", "3a", 0, 0, 0.2922], ["O", "3a", 0, 0, 0.6935], ["O", "9b", 0.0282, 0.6364, 0.8762], ["O", "9b", 0.0566, 0.3629, 0.4432]], "relaxed_in": "r²SCAN+U+rVV10 (U = 2.5 eV on Fe)", "starting_structure": "a calculated one from the Materials Project"}, "values": {"mean_charges_e": {"N": -1.15, "H": 0.5, "Fe": 2.08, "S": 4.1, "O": -1.39}, "mean_basin_volumes_Å3": {"N": 14.2, "H": 2.5, "Fe": 7.5, "S": 3.5, "O": 14.8}}, "ground_state": {"method": "r²SCAN+U+rVV10", "program": "our DFT code", "energy_above_hull_meV_per_atom": 0, "magnetic_order": "antiferromagnetic"}, "run_times": {"this_property": ["Our DFT code, r²SCAN+U+rVV10 single point with Bader charges (32 atoms, 128 k-points, spin-polarised): 1.8 min on 16 vCPUs (Intel Xeon)."]}}